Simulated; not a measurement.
{"formula": "Ga2VBr2Cl6", "space_group": "P-3", "property": "band gap", "method": {"name": "HSE06, without phonons or spin–orbit coupling", "program": "dft", "known_error": "In our tests on 44 magnetic insulators of 3d metals, HSE06 missed the measured gap, mostly an edge of absorption, by 0.7 eV on average, and was usually too wide."}, "notes": ["Whether the gap is direct is judged in the zone of the magnetic cell, which is twice as large as the crystal's primitive cell and folds its bands.", "Excitations within a partly filled d shell can absorb light far below this gap.", "The remaining notes are on the crystal's structure and ground state.", "r²SCAN+U+rVV10 can choose the wrong magnetic order, or give one to a crystal that really has none."], "structure": {"cell": {"a": 6.122, "c": 10.609}, "sites": [["Ga", "2d", "1/3", "2/3", 0.2138], ["V", "1a", 0, 0, 0], ["Br", "2d", "1/3", "2/3", 0.4258], ["Cl", "6g", -0.0066, 0.3275, 0.138]], "relaxed_in": "r²SCAN+U+rVV10 (U = 1 eV on V)", "starting_structure": "a calculated one from the Alexandria database"}, "values": {"band_gap_eV": 4.13, "gap_type": "direct", "least_direct_gap_eV": 4.13, "sizes_of_the_largest_moments_within_atomic_spheres_μB": {"V": 2.5}}, "ground_state": {"method": "r²SCAN+U+rVV10", "program": "dft", "energy_above_hull_meV_per_atom": 41, "band_gap_eV": 3.15, "magnetic_order": "antiferromagnetic"}, "run_times": {"this_property": ["HSE06 single point with band energies (22 atoms, 8 k-points, bands at 5 k-points, spin-polarised): 81 s on 32 vCPUs (Intel Xeon)."]}}